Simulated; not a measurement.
{"formula": "Ba2Sr5Bi3P2", "space_group": "I4/mmm", "property": "Bader charges", "method": {"name": "r²SCAN+rVV10, with Bader's analysis of the density", "program": "our DFT code", "known_error": "In our tests on over 100 crystals, our DFT code's and VASP's mean charges of an element differed by 0.01 e in the median, and by about 0.3 e at most, in perchlorates, where our DFT code's match a calculation with all the electrons."}, "notes": ["A Bader charge is not an oxidation state: in a salt it's usually smaller, and in an alloy it also counts how the atoms share the space.", "Our own script averages the atoms' charges, and gives any maximum of the density on a bond between two like atoms of a non-metal or metalloid to those atoms.", "Electrons between the atoms, as in an electride, count as an atom's unless the density has a maximum there.", "The values leave out spin–orbit coupling."], "values": {"mean_charges_e": {"Ba": 1.32, "Sr": 1.38, "Bi": -1.86, "P": -1.98}, "mean_basin_volumes_Å3": {"Ba": 35.6, "Sr": 22.2, "Bi": 72.9, "P": 37.1}}, "structure": {"cell": {"a": 5.684, "c": 29.424}, "sites": [["Ba", "4e", 0, 0, 0.2044], ["Sr", "2a", 0, 0, 0], ["Sr", "8g", 0, 0.5, 0.0978], ["Bi", "2b", 0, 0, 0.5], ["Bi", "4e", 0, 0, 0.3256], ["P", "4e", 0, 0, 0.0985]], "relaxed_in": "r²SCAN+rVV10", "starting_structure": "a calculated one from the Alexandria database"}, "ground_state": {"method": "r²SCAN+rVV10", "program": "our DFT code", "energy_above_hull_meV_per_atom": 102, "magnetic_order": "none"}, "run_times": {"this_property": ["Our DFT code, r²SCAN+rVV10 single point with Bader charges (12 atoms, 243 k-points): 15 s on 16 vCPUs (AMD EPYC)."]}}